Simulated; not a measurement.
{"material": "amorphous Ta₇₄Si₂₆", "nominal_atomic_percent": {"Si": 26.0, "Ta": 74.0}, "how_its_cells_were_made": "The learned potential PET-MAD-S 1.6 cooled 6 melts of about 100 atoms (starting temperature 3200 to 3400 K) at 36 to 38 K/ps, with its pressure corrected to DFT's, to 45% of their starting temperature, and then to 300 K in a few ps. VASP, in r²SCAN at one k-point, without spin, then relaxed each glass's atoms and volume at 0 K. So fast a quench leaves more disorder than a real glass has, and the composition may really crystallise or unmix.", "cell": "Number 1 of 6. One cell's values scatter about the glass's.", "atoms_in_the_cell": {"Si": 26, "Ta": 74}, "structure": {"method": "A learned potential's quench, relaxed in r²SCAN by VASP.", "cubic_cell_side_angstrom": 11.946, "positions_angstrom": {"Si": [[11.27, 4.03, 8.08], [6.99, 2.11, 6.49], [11.17, 3.7, 4.03], [7.49, 1.21, 11.2], [7.11, 10.5, 7.92], [11.07, 11.66, 7.64], [3.64, 1.07, 8.72], [4.42, 3.5, 9.5], [3.03, 10.55, 11.54], [10.06, 5.61, 11.27], [9.83, 9.95, 11.9], [2.77, 7.87, 7.01], [1.16, 0.27, 2.81], [5.09, 8.57, 10.65], [6.3, 6.33, 7.6], [5.58, 2.53, 1.42], [11.0, 7.27, 6.37], [0.78, 9.46, 4.12], [11.29, 2.36, 0.11], [7.73, 5.7, 10.46], [3.73, 3.25, 2.83], [4.05, 1.34, 4.69], [8.46, 4.41, 3.61], [1.66, 5.46, 0.69], [11.28, 11.33, 10.5], [5.81, 8.42, 3.03]], "Ta": [[11.16, 4.65, 1.45], [6.7, 4.57, 5.63], [4.03, 4.47, 0.43], [5.26, 6.9, 5.18], [2.57, 5.4, 10.15], [11.0, 1.6, 2.62], [7.09, 10.47, 11.16], [2.45, 9.98, 2.12], [1.58, 2.74, 1.47], [9.66, 4.73, 6.07], [1.53, 4.91, 3.22], [3.16, 10.52, 7.32], [8.54, 11.94, 6.33], [0.1, 4.3, 10.5], [8.01, 9.63, 2.02], [7.29, 8.22, 9.17], [9.62, 0.4, 0.42], [6.28, 2.16, 3.89], [0.97, 0.25, 0.31], [4.53, 2.68, 6.87], [1.63, 2.23, 4.43], [9.14, 2.43, 7.91], [6.4, 7.18, 0.54], [1.94, 3.39, 8.13], [0.26, 6.96, 11.06], [10.66, 6.19, 3.86], [4.86, 10.73, 9.42], [4.67, 0.93, 11.29], [3.71, 4.51, 4.97], [3.84, 5.5, 7.51], [8.98, 2.22, 4.75], [3.75, 6.73, 2.63], [8.3, 2.61, 1.66], [5.17, 6.14, 9.97], [10.1, 7.66, 1.48], [0.73, 6.41, 8.21], [9.01, 7.86, 11.02], [11.17, 10.48, 2.16], [0.73, 4.72, 5.9], [6.85, 4.03, 8.48], [0.83, 7.58, 2.17], [5.06, 9.92, 1.01], [8.42, 5.4, 1.21], [6.7, 0.24, 1.51], [0.64, 9.43, 11.76], [1.48, 7.11, 4.98], [8.72, 11.84, 3.43], [6.44, 1.18, 8.88], [2.55, 8.43, 9.5], [5.19, 8.63, 7.49], [9.6, 9.53, 7.19], [6.45, 3.68, 11.3], [9.12, 3.18, 10.64], [9.02, 11.65, 9.44], [11.32, 2.18, 6.23], [3.1, 7.65, 0.12], [0.65, 9.51, 6.78], [2.19, 2.46, 10.76], [11.3, 11.62, 4.92], [7.91, 6.97, 3.56], [2.48, 11.35, 4.75], [3.66, 0.72, 2.07], [9.77, 6.2, 8.69], [3.71, 9.03, 4.78], [1.53, 0.76, 7.03], [10.02, 8.95, 4.33], [1.69, 11.3, 9.49], [7.08, 9.45, 5.18], [11.55, 1.68, 9.4], [5.92, 4.85, 2.73], [11.16, 9.02, 9.3], [5.37, 11.05, 3.65], [5.44, 11.79, 6.39], [8.29, 7.21, 6.28]]}}, "density": {"method": "The volume that VASP's r²SCAN gave after the learned potential's quench.", "known_error": "Against 31 measured amorphous metals it was 3% high on average, and its root-mean-square error in a change was 9%.", "g_per_cm3": 13.8}, "resistivity": {"method": "Calculated by the Kubo–Greenwood formula, in r²SCAN without spin, by our plane-wave PAW DFT code, at 500 eV on a shifted 3×3×3 mesh. The formula's delta function is broadened to a half-width of 0.1 eV at 1/e of its height. The conductivity is averaged over the axes. The structure is VASP's relaxed one, with no thermal motion, so the temperature enters only by the Fermi function. Spin–orbit coupling, localisation beyond the cell, and a real sample's impurities, voids and surfaces are left out.", "known_error": "It narrowly missed our bar on 93 measured amorphous metals with under 40% of Mn, Fe and Co. It was about 10% low on average, and the root-mean-square error of the logarithm was 26% (32% among films), against 53% for one constant. By a split made afterwards, the 71 that are based on transition metals give 21% against 28%, with 83% of clearly different pairs in the right order, where our bar is 85%. All ten that measure over 300 µΩ cm came out at 0.4 to 0.7 of that. Only one of the 93 held nitrogen, and none was a boride or phosphide of an early transition metal.", "cautions": ["Some of these results are doubtful; see the notes after them."], "at_300_k_microohm_cm": 202.0, "at_other_broadenings_microohm_cm": {"0.05 eV": 200.0, "0.2 eV": 189.0, "0.4 eV": 175.0}, "notes_on_the_results": {"cautions": ["In this cell, the program found no broadening at which the conductivity is level at 300 K.", "The ten checked alloys that were calculated at over 200 µΩ cm came out at 0.5 to 1.4 of their measured values, and mostly too low."]}}, "density_of_states": {"method": "Our sums over the same levels, in r²SCAN without spin, by our plane-wave PAW DFT code, each broadened by exp(−x²/s²) with s = 0.15 eV, and counting both spins.", "known_error": "It wasn't checked against measurements. A measured Sommerfeld coefficient is larger than the bare one, by the electrons' coupling to vibrations and spins.", "at_the_fermi_level_per_ev_and_atom": 0.56}, "run_times": ["r²SCAN ground state and Kubo–Greenwood sums in our DFT code (100 atoms): 260 s on 16 vCPUs (AMD EPYC)."]}